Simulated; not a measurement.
{"formula": "YSbO4", "space_group": "P-1", "property": "refractive index and optical absorption", "method": {"name": "r²SCAN by independent particles, moved to HSE06's gap, without excitons, local fields, phonons or spin–orbit coupling", "program": "dft", "known_error": "In our tests on 54 crystals with direct gaps over 1.2 eV, it missed the refractive index measured below the gap by 3% on average, while Abbe numbers were about a quarter too high, and absorption near the edge was often only half the measured."}, "notes": ["If p, d or f levels of Sb form a band edge, spin–orbit coupling mixes them, which can brighten a weak or forbidden transition, though not one that parity forbids, and can shrink the spread between polarisations.", "The remaining notes are on the crystal's structure and ground state.", "The gap in r²SCAN is typically 20 to 30% too narrow, by our tests."], "structure": {"cell": {"a": 5.35, "b": 7.482, "c": 7.589, "alpha": 81.04, "beta": 88.25, "gamma": 89.72}, "sites": [["Y", "2i", 0.2149, 0.3926, 0.3435], ["Y", "2i", 0.2655, 0.8885, 0.3651], ["Sb", "2i", 0.2379, 0.3047, 0.8364], ["Sb", "2i", 0.2749, 0.8072, 0.8364], ["O", "2i", 0.0078, 0.8807, 0.6703], ["O", "2i", 0.0382, 0.3261, 0.6152], ["O", "2i", 0.0876, 0.8082, 0.0641], ["O", "2i", 0.1304, 0.5605, 0.8316], ["O", "2i", 0.3862, 0.0596, 0.8284], ["O", "2i", 0.4028, 0.3044, 0.0668], ["O", "2i", 0.4722, 0.6225, 0.3153], ["O", "2i", 0.4901, 0.8241, 0.613]], "relaxed_in": "r²SCAN", "starting_structure": "a calculated one from the Materials Project"}, "values": {"refractive_index_at_long_wavelengths": 1.94, "electronic_permittivity": 3.75, "refractive_index_at_589_nm": 1.97, "refractive_index_at_589_nm_by_polarisation": {"at 26° from c": 1.94, "at 37° from b": 1.97, "at 15° from a": 1.99}, "birefringence_at_long_wavelengths": 0.042, "birefringence_at_589_nm": 0.043, "abbe_number": 41, "onset_of_direct_absorption_at_1_per_μm_eV": 4.59, "onset_above_band_gap_eV": 0.25, "onset_of_direct_absorption_at_10_per_μm_eV": 5.33, "direct_absorption_at_589_nm_per_μm": 0, "efficiency_of_an_ideal_solar_cell_0.5_μm_thick_by_direct_absorption_percent": 0.0}, "ground_state": {"method": "r²SCAN", "program": "dft", "energy_above_hull_meV_per_atom": 0, "magnetic_order": "none"}, "notes_on_the_results": {"notes": ["Every transition is moved up by 1.03 eV, which makes the least direct gap 4.43 eV, as in HSE06. The band gap in HSE06 is 4.35 eV, and without phonons nothing is absorbed between the two.", "The transition across r²SCAN's least direct gap, at Γ, is weak: its Kane energy 2|p|²/m is 0.44 eV, as a mean over polarisations. The first transition at that point whose mean Kane energy is 1 eV or more lies 0.31 eV higher.", "Some polarisation reaches 1 per μm at 4.46 eV, and at 4.73 eV all of them do, a spread of 0.27 eV. The first polarisation lies at 43° from a and the last at 16° from c, 73° apart.", "Up to 11 eV, the mean ε₂, smoothed by 0.1 eV, has peaks of 2.2 at 6.7 eV and 6.1 at 10.1 eV.", "The onsets share the error of HSE06's gap. In our tests on crystals other than halides to which it gave 4 to 6 eV, HSE06 missed 14 measured band gaps by 0.4 eV on average, nearly always too narrow, and 28 edges of absorption by as much, either way."]}, "run_times": {"this_property": ["HSE06 single point with band energies (24 atoms, 16 k-points, bands at 1 k-point): 18 s on 16 vCPUs (AMD EPYC).", "r²SCAN single point with independent-particle optics (24 atoms, 54 k-points, 187 bands, k·p interpolation between the k-points): 41 s on 16 vCPUs (AMD EPYC).", "r²SCAN single point with independent-particle optics (24 atoms, 54 k-points, 1 k-point for the optics, 57 empty bands): 14 s on 16 vCPUs (AMD EPYC).", "Together these used 19 vCPU-minutes."]}}